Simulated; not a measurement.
{"formula": "CuZn2TeO6", "space_group": "P2_1/c", "property": "refractive index and optical absorption", "method": {"name": "r²SCAN by independent particles, moved to HSE06's gap, without excitons, local fields, phonons or spin–orbit coupling", "program": "dft", "known_error": "We have no test on magnets, and in our tests on 54 other crystals with direct gaps over 1.2 eV, it missed the refractive index measured below the gap by 3% on average."}, "notes": ["The onsets share the error of HSE06's gap. In our tests on nine magnetic oxides of copper, HSE06's gap was always wider than the measured one, by 1.4 eV on average.", "The remaining notes are on the crystal's structure and ground state.", "r²SCAN can choose the wrong magnetic order, or give one to a crystal that really has none."], "caution": "Some of these results are doubtful; see the notes after them.", "values": {"refractive_index_at_long_wavelengths": 2.02, "electronic_permittivity": 4.09, "refractive_index_at_589_nm": 2.08, "refractive_index_at_589_nm_by_polarisation": {"at 8° from c": 1.98, "nearly perpendicular to the bc plane": 2.12, "along b": 2.13}, "birefringence_at_long_wavelengths": 0.115, "birefringence_at_589_nm": 0.15, "abbe_number": 23, "onset_of_direct_absorption_at_1_per_μm_eV": 3.48, "onset_above_band_gap_eV": 0.15, "onset_of_direct_absorption_at_10_per_μm_eV": 3.61, "direct_absorption_at_589_nm_per_μm": 0, "efficiency_of_an_ideal_solar_cell_0.5_μm_thick_by_direct_absorption_percent": 1.3}, "structure": {"cell": {"a": 4.964, "b": 5.069, "c": 9.835, "beta": 120.05}, "sites": [["Cu", "2a", 0, 0, 0], ["Zn", "4e", 0.252, 0.0357, 0.7349], ["Te", "2d", 0.5, 0, 0.5], ["O", "4e", 0.1561, 0.1138, 0.3031], ["O", "4e", 0.2362, 0.6925, 0.0542], ["O", "4e", 0.4185, 0.2059, 0.1053]], "relaxed_in": "r²SCAN", "starting_structure": "a calculated one from the Alexandria database"}, "ground_state": {"method": "r²SCAN", "program": "dft", "energy_above_hull_meV_per_atom": 33, "magnetic_order": "antiferromagnetic"}, "notes_on_the_results": {"notes": ["Every transition is moved up by 1.81 eV, which makes the least direct gap 3.47 eV, as in HSE06. The band gap in HSE06 is 3.34 eV, and without phonons nothing is absorbed between the two.", "The transition across r²SCAN's least direct gap is forbidden or nearly so: its Kane energy 2|p|²/m is under 0.01 eV. No transition at that point up to 3.0 eV higher has a mean Kane energy of 1 eV.", "Some polarisation reaches 1 per μm at 3.47 eV, and at 3.72 eV all of them do, a spread of 0.26 eV. The first polarisation lies along b and the last along c, 90° apart.", "Up to 10 eV, the mean ε₂, smoothed, has peaks of 0.87 at 3.7 eV and 2.5 at 6.7 eV.", "The shift exceeds the gap that it corrects, so the strength of the absorption near the edge is uncertain. Where that absorption is strong, the index is uncertain too, even at long wavelengths. In a magnet one shift for all transitions is crude, and those within an ion's own shell, which colour many such crystals, are missing. If p, d or f levels of Te form a band edge, spin–orbit coupling mixes them, which can brighten a weak or forbidden transition, though not one that parity forbids, and can shrink the spread between polarisations.", "The remaining notes are on the crystal's structure and ground state.", "Without a U, the gap in r²SCAN of a compound with moments on an open d shell can be several times too narrow."]}, "run_times": {"this_property": ["HSE06 single point with band energies (40 atoms, 24 k-points, bands at 7 k-points, spin-polarised): 3.2 min on 32 vCPUs (AMD EPYC).", "r²SCAN single point with independent-particle optics, 2 runs (40 atoms, 96 k-points, spin-polarised): 3.6 min (1 k-point for the optics, 53 empty bands) and 78 min (101 empty bands) on 16 vCPUs (AMD EPYC).", "Together these used 23 vCPU-hours."]}}